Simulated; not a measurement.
{"material": "Pd₂Ga on β-Ga₂O₃(100)", "family": "contacts to zinc oxide and gallium oxide", "design": {"semiconductor": "beta-Ga2O3", "face": "(100)", "contact": "Pd2Ga"}, "name": "Pd₂Ga on β-Ga₂O₃(100)", "semiconductor": "beta-Ga2O3", "semiconductor_face": "(100)", "contact": "Pd2Ga", "contact_structure": "relaxed from COD 8102983", "contact_space_group": "Pnma", "spin": "none, so any magnetic order is left out", "terminating_element": null, "segregated_element": null, "method": "Periodic cells of alternating semiconductor and contact, each with two interfaces and its own orientation of the contact, which takes the strain. The learned potential PET-MAD chose each cell's endings and arrangement. The DFT code then relaxed all but the semiconductor's middle in r²SCAN (PAW, 480 eV). A barrier joins r²SCAN's Fermi level to the bulk's HSE06 band edges through the electrostatic potential in that middle. It and the interface energy are means of the cell's two interfaces. The interface energy is against the bulk semiconductor and the strained contact, whose strain energy is the learned potential's, at the chemical potentials given, and against the pure element for any added atoms. A relaxation has settled once its forces are under 0.12 eV/Å and the next step promises under 0.03 eV, or once they are under 0.35 eV/Å and two steps have gained under 0.03 eV.", "check_against_measurements": {"summary": "This method failed its comparison with measurements on such contacts. Against published electron barriers of 28 contacts on ZnO and β-Ga₂O₃, it was 0.57 eV off (root mean square), and 0.28 eV too low on average. The difference between two contacts was 0.75 eV off, which is worse than the 0.25 eV of predicting none, as it makes barriers vary with the metal far more than measured ones do. Compounds and interface energies are unchecked. That comparison came before the search was made to favour stoichiometric faces, and a rerun of most of its cases was still worse than predicting none. The calculated gaps of ZnO and β-Ga₂O₃ are only 2.50 and 4.19 eV, against a measured 3.35 (as quoted in Allen's thesis, University of Canterbury, 2008) and 4.88 (as quoted by Mock et al., Physical Review B 96, 245205, 2017), so hole barriers are probably too low. So these values are this method's, and aren't known to be a real contact's.", "properties": {}}, "notes": ["every interface is clean and at 0 K; the search lets the outer 3 to 4 Å of each crystal mix, which for a reactive metal can take up most or all of the contact, as that may be only 11 Å thick", "the search is short and can miss the lowest arrangement, and the barriers have no image lowering or band bending", "the k-mesh is shifted to leave out the zone's centre, so states at a band's very edge aren't sampled; a negative barrier means that the Fermi level lies in the band, and its size is rough"], "caution": "Some of these results are doubtful; see the notes after them.", "electron_barrier_eV": 0.7, "hole_barrier_eV": 3.48, "hse06_band_gap_eV": 4.19, "interface_energy_J_per_m2": 1.74, "values_are": "means over the cells", "cells_without_a_result": 0, "barrier_standard_error_eV": 0.26, "barrier_standard_error_is": "from these cells' scatter", "chemical_potentials_against_the_elements_eV": {"Ga": -0.98, "O": -2.83, "Pd": -0.49}, "cells": [{"contact_face": "(001)", "contact_strains_percent": [4.8, -0.1], "area_angstrom2": 70.6, "formula": "Ga88O94Pd48", "electron_barrier_eV": 0.44, "hole_barrier_eV": 3.75, "interface_energy_J_per_m2": 1.75, "k_mesh": [6, 2, 1], "largest_force_eV_per_angstrom": 0.09, "relaxation_settled": true, "thickest_mixed_layer_angstrom": 0.0, "contact_atoms": 72, "contact_atoms_over_3.6_angstrom_from_the_semiconductors": 54, "structure_from_the_learned_potential": {"lattice_angstrom": [[0.0, 5.808, 0.0], [-12.153, 0.0, 0.0], [2.524, -0.682, 39.649]], "species": ["Pd", "Pd", "Pd", "Ga", "Ga", "Ga", "Pd", "Pd", "Pd", "Pd", "Pd", "Pd", "Ga", "Ga", "Ga", "Pd", "Pd", "Pd", "O", "O", "O", "Ga", "Ga", "O", "O", "O", "O", "Ga", "Ga", "Ga", "Ga", "Ga", "Ga", "O", "O", "O", "O", "O", "O", "O", "O", "Ga", "Ga", "Ga", "Ga", "Ga", "Ga", "Ga", "Ga", "O", "O", "O", "O", "O", "O", "O", "O", "O", "O", "O", "O", "O", "O", "O", "O", "Ga", "Ga", "Ga", "Ga", "Ga", "Ga", "Ga", "Ga", "O", "O", "O", "O", "O", "O", "O", "O", "Ga", "Ga", "Ga", "Ga", "Ga", "Ga", "Ga", "Ga", "O", "O", "O", "O", "O", "O", "O", "O", "O", "O", "O", "O", "O", "O", "O", "O", "Ga", "Ga", "Ga", "Ga", "Ga", "Ga", "Ga", "Ga", "O", "O", "O", "O", "O", "O", "O", "O", "Ga", "Ga", "Ga", "Ga", "Ga", "Ga", "Ga", "Ga", "O", "O", "O", "O", "O", "O", "O", "O", "O", "O", "O", "O", "O", "O", "O", "O", "Ga", "Ga", "Ga", "Ga", "Ga", "Ga", "Ga", "Ga", "O", "O", "O", "O", "O", "O", "O", "O", "Ga", "Ga", "Ga", "Ga", "Ga", "Ga", "O", "O", "O", "O", "Ga", "Ga", "O", "O", "O", "Pd", "Pd", "Pd", "Ga", "Ga", "Ga", "Pd", "Pd", "Pd", "Pd", "Pd", "Pd", "Ga", "Ga", "Ga", "Pd", "Pd", "Pd", "Pd", "Pd", "Pd", "Ga", "Ga", "Ga", "Pd", "Pd", "Pd", "Pd", "Pd", "Pd", "Ga", "Ga", "Ga", "Pd", "Pd", "Pd", "Pd", "Pd", "Pd", "Ga", "Ga", "Ga", "Pd", "Pd", "Pd", "Pd", "Pd", "Pd", "Ga", "Ga", "Ga", "Pd", "Pd", "Pd"], "cartesian_positions_angstrom": [[-10.624, 1.611, -15.52], [-2.489, 1.607, -15.503], [-6.611, 1.604, -15.508], [-2.518, 4.217, -15.281], [-6.576, 4.215, -15.277], [-10.623, 4.186, -15.048], [-4.551, 5.667, -14.458], [-8.695, 5.714, -14.311], [-0.404, 5.709, -14.31], [-8.71, 2.794, -13.739], [-0.389, 2.791, -13.74], [-4.556, 2.583, -13.721], [-2.345, 1.177, -13.054], [-6.749, 1.182, -13.054], [-10.623, 1.144, -13.007], [-6.552, 4.472, -12.931], [-2.55, 4.465, -12.936], [-10.632, 4.406, -12.365], [-7.433, 1.599, -11.082], [-1.682, 1.597, -11.084], [-10.628, 1.613, -11.075], [-0.086, 2.977, -11.011], [-9.03, 2.976, -11.003], [-4.558, 1.687, -10.919], [-1.659, 4.224, -10.852], [-7.456, 4.227, -10.85], [-4.559, 4.267, -10.848], [-5.999, 2.972, -10.626], [-3.119, 2.973, -10.63], [-10.63, 5.666, -10.241], [-1.511, 0.053, -9.972], [-7.601, 0.055, -9.971], [-4.556, 0.084, -9.96], [-12.092, 0.072, -9.074], [-9.172, 0.071, -9.071], [-9.093, 2.898, -9.045], [-0.02, 2.896, -9.05], [-3.03, 0.106, -8.952], [-6.081, 0.106, -8.95], [-6.065, 2.897, -8.767], [-3.05, 2.896, -8.77], [-10.634, 2.892, -8.003], [-7.66, 2.937, -7.844], [-1.454, 2.936, -7.848], [-4.557, 2.943, -7.705], [-12.112, 5.752, -7.082], [-9.156, 5.751, -7.081], [-6.101, 5.756, -7.013], [-3.012, 5.756, -7.014], [-10.634, 4.494, -7.088], [-7.634, 4.559, -7.018], [-1.479, 4.558, -7.022], [-4.556, 4.577, -6.93], [-10.634, 1.353, -6.945], [-7.634, 1.348, -6.897], [-1.478, 1.348, -6.899], [-4.556, 1.327, -6.838], [-3.012, 0.156, -5.054], [0.023, 0.146, -5.084], [-9.138, 0.146, -5.083], [-6.101, 0.156, -5.054], [-3.038, 2.77, -4.931], [0.0, 2.77, -4.931], [-9.115, 2.77, -4.931], [-6.076, 2.77, -4.931], [-1.519, 1.561, -4.864], [-10.634, 1.561, -4.864], [-7.596, 1.561, -4.864], [-4.557, 1.561, -4.864], [-3.038, 4.38, -4.054], [0.0, 4.38, -4.054], [-9.115, 4.38, -4.054], [-6.076, 4.38, -4.054], [-1.519, 4.423, -3.02], [-10.634, 4.423, -3.02], [-7.596, 4.423, -3.02], [-4.557, 4.423, -3.02], [-1.519, 1.426, -2.931], [-10.634, 1.426, -2.931], [-7.596, 1.426, -2.931], [-4.557, 1.426, -2.931], [0.0, 1.469, -1.897], [-9.115, 1.469, -1.897], [-6.076, 1.469, -1.897], [-3.038, 1.469, -1.897], [-1.519, 4.288, -1.087], [-10.634, 4.288, -1.087], [-7.596, 4.288, -1.087], [-4.557, 4.288, -1.087], [0.0, 3.079, -1.02], [-9.115, 3.079, -1.02], [-6.076, 3.079, -1.02], [-3.038, 3.079, -1.02], [0.0, 5.69, -0.913], [-9.115, 5.69, -0.913], [-6.076, 5.69, -0.913], [-3.038, 5.69, -0.913], [-1.519, 4.504, 0.913], [-10.634, 4.504, 0.913], [-7.596, 4.504, 0.913], [-4.557, 4.504, 0.913], [-1.519, 1.308, 1.02], [-10.634, 1.308, 1.02], [-7.596, 1.308, 1.02], [-4.557, 1.308, 1.02], [0.0, 0.099, 1.087], [-9.115, 0.099, 1.087], [-6.076, 0.099, 1.087], [-3.038, 0.099, 1.087], [-1.519, 2.918, 1.897], [-10.634, 2.918, 1.897], [-7.596, 2.918, 1.897], [-4.557, 2.918, 1.897], [0.0, 2.961, 2.931], [-9.115, 2.961, 2.931], [-6.076, 2.961, 2.931], [-3.038, 2.961, 2.931], [0.0, 5.772, 3.02], [-9.115, 5.772, 3.02], [-6.076, 5.772, 3.02], [-3.038, 5.772, 3.02], [-10.634, 0.006, 4.054], [-7.596, 0.006, 4.054], [-4.557, 0.006, 4.054], [-1.519, 0.006, 4.054], [0.0, 2.826, 4.864], [-9.115, 2.826, 4.864], [-6.076, 2.826, 4.864], [-3.038, 2.826, 4.864], [-10.634, 1.616, 4.931], [-7.596, 1.616, 4.931], [-4.557, 1.616, 4.931], [-1.519, 1.616, 4.931], [-10.608, 4.231, 5.054], [-7.572, 4.24, 5.083], [-4.58, 4.24, 5.083], [-1.545, 4.231, 5.054], [0.0, 3.059, 6.838], [-3.078, 3.038, 6.899], [-9.076, 3.038, 6.898], [-6.076, 3.032, 6.944], [-0.001, 5.618, 6.933], [-9.076, 5.635, 7.022], [-3.078, 5.636, 7.024], [-6.077, 5.699, 7.09], [-10.611, 4.44, 7.014], [-1.545, 4.44, 7.014], [-7.556, 4.442, 7.08], [-4.599, 4.443, 7.08], [0.001, 1.445, 7.707], [-9.05, 1.45, 7.846], [-3.101, 1.451, 7.847], [-6.075, 1.494, 8.002], [-10.645, 1.489, 8.769], [-1.506, 1.489, 8.769], [-10.628, 4.278, 8.952], [-1.525, 4.278, 8.952], [-7.616, 1.488, 9.044], [-4.536, 1.489, 9.047], [-7.538, 4.313, 9.072], [-4.616, 4.312, 9.073], [-0.0, 4.304, 9.964], [-9.109, 4.335, 9.973], [-3.044, 4.335, 9.973], [-6.077, 4.53, 10.238], [-10.712, 1.416, 10.629], [-1.439, 1.415, 10.629], [-2.898, 0.163, 10.85], [0.001, 0.121, 10.851], [-9.253, 0.163, 10.851], [0.0, 2.7, 10.919], [-7.68, 1.414, 11.002], [-4.47, 1.415, 11.004], [-6.08, 2.774, 11.074], [-9.276, 2.788, 11.082], [-2.876, 2.788, 11.082], [-6.077, 5.786, 12.363], [-10.144, 5.731, 12.936], [-2.01, 5.729, 12.935], [-6.073, 3.243, 13.005], [-2.197, 3.208, 13.049], [-9.945, 3.208, 13.051], [0.001, 1.804, 13.723], [-7.991, 1.595, 13.741], [-4.16, 1.595, 13.742], [-8.008, 4.483, 14.316], [-4.145, 4.481, 14.311], [-0.0, 4.528, 14.453], [-6.074, 0.204, 15.046], [-10.123, 0.172, 15.282], [-2.025, 0.175, 15.28], [-2.058, 2.781, 15.505], [-10.091, 2.781, 15.507], [-6.076, 2.776, 15.521], [-8.074, 0.929, 16.508], [0.002, 0.976, 16.514], [-4.076, 0.93, 16.509], [-8.089, 3.53, 16.832], [0.002, 3.52, 16.826], [-4.06, 3.534, 16.82], [-6.076, 4.999, 17.499], [-10.126, 4.975, 17.573], [-2.025, 4.974, 17.57], [-6.078, 2.079, 18.302], [-10.113, 2.08, 18.295], [-2.036, 2.077, 18.292], [-8.097, 0.591, 18.982], [0.007, 0.594, 18.985], [-4.057, 0.59, 18.986], [-8.094, 3.839, 19.322], [0.0, 3.824, 19.313], [-4.056, 3.833, 19.307], [-6.082, 5.672, 20.328], [-10.12, 5.678, 20.343], [-2.024, 5.687, 20.335], [-6.076, 3.111, 20.665], [-10.117, 3.113, 20.661], [-2.028, 3.109, 20.663], [-8.098, 1.624, 21.348], [0.013, 1.626, 21.358], [-4.062, 1.623, 21.354], [-8.1, 4.514, 22.15], [0.0, 4.539, 22.078], [-4.051, 4.537, 22.078], [-6.087, 0.176, 22.817], [-10.116, 0.174, 22.83], [-2.024, 0.188, 22.821], [-6.102, 2.777, 23.142], [-10.1, 2.776, 23.139], [-2.025, 2.73, 23.136]]}, "structure_relaxed_in_r2scan": {"lattice_angstrom": [[0.0, 5.808, 0.0], [-12.153, 0.0, 0.0], [2.535, -0.717, 39.671]], "species": ["Pd", "Pd", "Pd", "Ga", "Ga", "Ga", "Pd", "Pd", "Pd", "Pd", "Pd", "Pd", "Ga", "Ga", "Ga", "Pd", "Pd", "Pd", "O", "O", "O", "Ga", "Ga", "O", "O", "O", "O", "Ga", "Ga", "Ga", "Ga", "Ga", "Ga", "O", "O", "O", "O", "O", "O", "O", "O", "Ga", "Ga", "Ga", "Ga", "Ga", "Ga", "Ga", "Ga", "O", "O", "O", "O", "O", "O", "O", "O", "O", "O", "O", "O", "O", "O", "O", "O", "Ga", "Ga", "Ga", "Ga", "Ga", "Ga", "Ga", "Ga", "O", "O", "O", "O", "O", "O", "O", "O", "Ga", "Ga", "Ga", "Ga", "Ga", "Ga", "Ga", "Ga", "O", "O", "O", "O", "O", "O", "O", "O", "O", "O", "O", "O", "O", "O", "O", "O", "Ga", "Ga", "Ga", "Ga", "Ga", "Ga", "Ga", "Ga", "O", "O", "O", "O", "O", "O", "O", "O", "Ga", "Ga", "Ga", "Ga", "Ga", "Ga", "Ga", "Ga", "O", "O", "O", "O", "O", "O", "O", "O", "O", "O", "O", "O", "O", "O", "O", "O", "Ga", "Ga", "Ga", "Ga", "Ga", "Ga", "Ga", "Ga", "O", "O", "O", "O", "O", "O", "O", "O", "Ga", "Ga", "Ga", "Ga", "Ga", "Ga", "O", "O", "O", "O", "Ga", "Ga", "O", "O", "O", "Pd", "Pd", "Pd", "Ga", "Ga", "Ga", "Pd", "Pd", "Pd", "Pd", "Pd", "Pd", "Ga", "Ga", "Ga", "Pd", "Pd", "Pd", "Pd", "Pd", "Pd", "Ga", "Ga", "Ga", "Pd", "Pd", "Pd", "Pd", "Pd", "Pd", "Ga", "Ga", "Ga", "Pd", "Pd", "Pd", "Pd", "Pd", "Pd", "Ga", "Ga", "Ga", "Pd", "Pd", "Pd", "Pd", "Pd", "Pd", "Ga", "Ga", "Ga", "Pd", "Pd", "Pd"], "cartesian_positions_angstrom": [[-10.626, 1.629, -15.476], [-2.478, 1.619, -15.501], [-6.629, 1.621, -15.513], [-2.517, 4.212, -15.3], [-6.591, 4.217, -15.296], [-10.627, 4.177, -15.031], [-4.554, 5.65, -14.527], [-8.685, 5.707, -14.316], [-0.412, 5.703, -14.316], [-8.677, 2.774, -13.716], [-0.419, 2.776, -13.713], [-4.55, 2.565, -13.748], [-2.375, 1.187, -13.06], [-6.717, 1.186, -13.07], [-10.63, 1.133, -12.999], [-6.54, 4.458, -12.946], [-2.565, 4.462, -12.95], [-10.622, 4.405, -12.381], [-7.429, 1.611, -11.04], [-1.687, 1.607, -11.044], [-10.628, 1.605, -11.073], [-0.092, 3.01, -11.034], [-9.015, 3.004, -11.024], [-4.556, 1.683, -10.85], [-1.676, 4.229, -10.824], [-7.436, 4.23, -10.821], [-4.556, 4.252, -10.812], [-5.999, 2.961, -10.612], [-3.114, 2.961, -10.612], [-10.631, 5.663, -10.229], [-1.515, 0.059, -9.968], [-7.597, 0.061, -9.968], [-4.556, 0.07, -9.939], [-12.1, 0.061, -9.044], [-9.164, 0.062, -9.042], [-9.094, 2.898, -9.021], [-0.018, 2.899, -9.027], [-3.029, 0.095, -8.92], [-6.082, 0.096, -8.92], [-6.063, 2.904, -8.739], [-3.048, 2.904, -8.74], [-10.634, 2.897, -7.999], [-7.661, 2.94, -7.842], [-1.45, 2.94, -7.845], [-4.556, 2.943, -7.695], [-12.115, 5.751, -7.08], [-9.15, 5.75, -7.08], [-6.1, 5.749, -7.007], [-3.012, 5.749, -7.008], [-10.634, 4.495, -7.054], [-7.633, 4.551, -6.977], [-1.478, 4.551, -6.98], [-4.556, 4.57, -6.889], [-10.633, 1.354, -6.919], [-7.633, 1.347, -6.873], [-1.48, 1.348, -6.875], [-4.556, 1.324, -6.816], [-3.012, 0.163, -5.028], [0.023, 0.154, -5.054], [-9.138, 0.154, -5.055], [-6.101, 0.164, -5.027], [-3.038, 2.77, -4.931], [0.0, 2.77, -4.931], [-9.115, 2.77, -4.931], [-6.076, 2.77, -4.931], [-1.519, 1.561, -4.864], [-10.634, 1.561, -4.864], [-7.596, 1.561, -4.864], [-4.557, 1.561, -4.864], [-3.038, 4.38, -4.054], [0.0, 4.38, -4.054], [-9.115, 4.38, -4.054], [-6.076, 4.38, -4.054], [-1.519, 4.423, -3.02], [-10.634, 4.423, -3.02], [-7.596, 4.423, -3.02], [-4.557, 4.423, -3.02], [-1.519, 1.426, -2.931], [-10.634, 1.426, -2.931], [-7.596, 1.426, -2.931], [-4.557, 1.426, -2.931], [0.0, 1.469, -1.897], [-9.115, 1.469, -1.897], [-6.076, 1.469, -1.897], [-3.038, 1.469, -1.897], [-1.519, 4.288, -1.087], [-10.634, 4.288, -1.087], [-7.596, 4.288, -1.087], [-4.557, 4.288, -1.087], [0.0, 3.079, -1.02], [-9.115, 3.079, -1.02], [-6.076, 3.079, -1.02], [-3.038, 3.079, -1.02], [0.0, 5.69, -0.913], [-9.115, 5.69, -0.913], [-6.076, 5.69, -0.913], [-3.038, 5.69, -0.913], [-1.519, 4.504, 0.913], [-10.634, 4.504, 0.913], [-7.596, 4.504, 0.913], [-4.557, 4.504, 0.913], [-1.519, 1.308, 1.02], [-10.634, 1.308, 1.02], [-7.596, 1.308, 1.02], [-4.557, 1.308, 1.02], [0.0, 0.099, 1.087], [-9.115, 0.099, 1.087], [-6.076, 0.099, 1.087], [-3.038, 0.099, 1.087], [-1.519, 2.918, 1.897], [-10.634, 2.918, 1.897], [-7.596, 2.918, 1.897], [-4.557, 2.918, 1.897], [0.0, 2.961, 2.931], [-9.115, 2.961, 2.931], [-6.076, 2.961, 2.931], [-3.038, 2.961, 2.931], [0.0, 5.772, 3.02], [-9.115, 5.772, 3.02], [-6.076, 5.772, 3.02], [-3.038, 5.772, 3.02], [-10.634, 0.006, 4.054], [-7.596, 0.006, 4.054], [-4.557, 0.006, 4.054], [-1.519, 0.006, 4.054], [0.0, 2.826, 4.864], [-9.115, 2.826, 4.864], [-6.076, 2.826, 4.864], [-3.038, 2.826, 4.864], [-10.634, 1.616, 4.931], [-7.596, 1.616, 4.931], [-4.557, 1.616, 4.931], [-1.519, 1.616, 4.931], [-10.609, 4.223, 5.027], [-7.572, 4.232, 5.054], [-4.58, 4.232, 5.054], [-1.545, 4.223, 5.028], [-0.001, 3.063, 6.816], [-3.077, 3.04, 6.874], [-9.077, 3.04, 6.873], [-6.076, 3.034, 6.918], [-0.001, 5.625, 6.888], [-9.076, 5.645, 6.977], [-3.078, 5.644, 6.979], [-6.076, 5.7, 7.053], [-10.61, 4.446, 7.007], [-1.544, 4.446, 7.007], [-7.559, 4.446, 7.079], [-4.594, 4.445, 7.079], [-0.001, 1.444, 7.695], [-9.049, 1.448, 7.842], [-3.107, 1.448, 7.845], [-6.076, 1.49, 7.999], [-10.647, 1.484, 8.739], [-1.508, 1.484, 8.74], [-10.627, 4.293, 8.919], [-1.527, 4.294, 8.92], [-7.615, 1.491, 9.021], [-4.539, 1.489, 9.026], [-7.545, 4.327, 9.041], [-4.609, 4.327, 9.043], [-0.0, 4.319, 9.938], [-9.113, 4.329, 9.966], [-3.041, 4.33, 9.966], [-6.078, 4.535, 10.228], [-10.71, 1.429, 10.612], [-1.442, 1.428, 10.612], [-2.881, 0.16, 10.823], [-0.001, 0.137, 10.812], [-9.272, 0.159, 10.82], [-0.001, 2.706, 10.85], [-7.694, 1.386, 11.023], [-4.464, 1.38, 11.034], [-6.081, 2.785, 11.072], [-9.28, 2.779, 11.04], [-2.869, 2.783, 11.044], [-6.086, 5.794, 12.38], [-10.169, 5.743, 12.945], [-1.989, 5.739, 12.949], [-6.078, 3.259, 12.998], [-2.18, 3.206, 13.059], [-9.991, 3.208, 13.068], [-0.005, 1.83, 13.747], [-8.031, 1.62, 13.716], [-4.137, 1.618, 13.712], [-8.023, 4.496, 14.314], [-4.143, 4.5, 14.314], [-0.001, 4.555, 14.527], [-6.081, 0.219, 15.03], [-10.117, 0.181, 15.295], [-2.038, 0.186, 15.298], [-2.077, 2.778, 15.5], [-10.079, 2.777, 15.512], [-6.083, 2.768, 15.475], [-8.068, 0.907, 16.519], [0.001, 0.94, 16.546], [-4.093, 0.912, 16.519], [-8.073, 3.5, 16.843], [-0.004, 3.483, 16.861], [-4.084, 3.507, 16.828], [-6.079, 4.979, 17.498], [-10.115, 4.948, 17.574], [-2.038, 4.949, 17.569], [-6.084, 2.066, 18.287], [-10.113, 2.058, 18.304], [-2.032, 2.053, 18.289], [-8.097, 0.583, 19.014], [0.01, 0.575, 19.025], [-4.06, 0.58, 19.011], [-8.094, 3.833, 19.331], [0.002, 3.82, 19.327], [-4.057, 3.822, 19.311], [-6.08, 5.657, 20.339], [-10.117, 5.669, 20.359], [-2.022, 5.67, 20.343], [-6.077, 3.1, 20.656], [-10.114, 3.102, 20.659], [-2.031, 3.107, 20.645], [-8.09, 1.616, 21.383], [0.012, 1.629, 21.381], [-4.061, 1.624, 21.366], [-8.095, 4.51, 22.172], [0.017, 4.541, 22.101], [-4.059, 4.541, 22.096], [-6.101, 0.181, 22.827], [-10.09, 0.175, 22.841], [-2.017, 0.198, 22.81], [-6.106, 2.774, 23.152], [-10.081, 2.769, 23.151], [-2.021, 2.742, 23.124]]}}, {"contact_face": "(011)", "contact_strains_percent": [4.8, 3.7], "area_angstrom2": 52.9, "formula": "Ga64O69Pd36", "electron_barrier_eV": 0.96, "hole_barrier_eV": 3.22, "interface_energy_J_per_m2": 1.74, "rough_electron_barriers_at_the_semiconductors_upper_and_lower_faces_from_the_field_in_its_middle_eV": [1.07, 0.86], "k_mesh": [6, 4, 1], "largest_force_eV_per_angstrom": 0.101, "relaxation_settled": true, "thickest_mixed_layer_angstrom": 0.0, "contact_atoms": 52, "contact_atoms_over_3.6_angstrom_from_the_semiconductors": 37, "structure_from_the_learned_potential": {"lattice_angstrom": [[0.0, 5.808, 0.0], [-9.115, 0.0, 0.0], [1.959, 1.477, 39.089]], "species": ["Pd", "Pd", "Ga", "Ga", "Ga", "Ga", "Pd", "Pd", "Pd", "Pd", "Pd", "Pd", "Ga", "Ga", "O", "O", "O", "O", "Ga", "Ga", "Ga", "Ga", "O", "O", "O", "O", "O", "O", "Ga", "Ga", "Ga", "Ga", "Ga", "Ga", "O", "O", "O", "O", "O", "O", "O", "O", "O", "O", "O", "O", "Ga", "Ga", "Ga", "Ga", "Ga", "Ga", "O", "O", "O", "O", "O", "O", "Ga", "Ga", "Ga", "Ga", "Ga", "Ga", "O", "O", "O", "O", "O", "O", "O", "O", "O", "O", "O", "O", "Ga", "Ga", "Ga", "Ga", "Ga", "Ga", "O", "O", "O", "O", "O", "O", "Ga", "Ga", "Ga", "Ga", "Ga", "Ga", "O", "O", "O", "O", "O", "O", "O", "O", "O", "O", "O", "O", "Ga", "Ga", "Ga", "Ga", "Ga", "Ga", "O", "O", "O", "O", "O", "O", "Ga", "Ga", "Ga", "Ga", "O", "Ga", "O", "Ga", "O", "O", "O", "Pd", "Pd", "Pd", "Pd", "Pd", "Pd", "Ga", "Ga", "Ga", "Ga", "Pd", "Pd", "Pd", "Pd", "Pd", "Pd", "Pd", "Pd", "Ga", "Ga", "Ga", "Ga", "Pd", "Pd", "Pd", "Pd", "Pd", "Pd", "Pd", "Pd", "Ga", "Ga", "Ga", "Ga", "Pd", "Pd", "Pd", "Pd", "Pd", "Pd"], "cartesian_positions_angstrom": [[-0.725, 5.247, -15.15], [-5.148, 0.391, -14.794], [-0.247, 2.692, -14.881], [-4.827, 3.06, -14.646], [-7.483, 5.746, -13.979], [-2.846, 0.055, -13.745], [-2.491, 3.332, -13.723], [-7.003, 2.331, -13.647], [-0.674, 1.124, -13.05], [-8.931, 4.166, -12.871], [-4.637, 4.457, -12.273], [-4.501, 1.604, -12.257], [-2.907, 2.953, -10.91], [-6.202, 2.935, -10.881], [-7.657, 1.632, -10.93], [-1.426, 1.6, -10.914], [-1.436, 4.198, -10.871], [-7.676, 4.226, -10.888], [-9.107, 2.866, -10.598], [-4.563, 0.088, -10.241], [-7.573, 0.039, -9.974], [-1.532, -0.001, -9.948], [-3.118, 0.052, -9.04], [-6.002, 0.062, -9.034], [-3.043, 2.906, -8.964], [-9.105, 0.063, -8.951], [-6.076, 2.916, -8.944], [-9.111, 2.901, -8.748], [-4.554, 2.937, -7.897], [-1.573, 2.933, -7.807], [-7.546, 2.936, -7.79], [-3.071, 5.761, -7.058], [-6.045, 5.761, -7.058], [0.001, 5.741, -7.026], [-1.552, 4.562, -6.997], [-7.562, 4.562, -6.978], [-4.556, 4.522, -6.984], [-4.555, 1.36, -6.904], [-1.551, 1.337, -6.884], [-7.564, 1.336, -6.877], [-3.048, 0.155, -5.061], [-0.002, 0.153, -5.066], [-6.063, 0.156, -5.06], [-3.038, 2.77, -4.931], [0.0, 2.77, -4.931], [-6.076, 2.77, -4.931], [-1.519, 1.561, -4.864], [-7.596, 1.561, -4.864], [-4.557, 1.561, -4.864], [-3.038, 4.38, -4.054], [0.0, 4.38, -4.054], [-6.076, 4.38, -4.054], [-1.519, 4.423, -3.02], [-7.596, 4.423, -3.02], [-4.557, 4.423, -3.02], [-1.519, 1.426, -2.931], [-7.596, 1.426, -2.931], [-4.557, 1.426, -2.931], [0.0, 1.469, -1.897], [-6.076, 1.469, -1.897], [-3.038, 1.469, -1.897], [-1.519, 4.288, -1.087], [-7.596, 4.288, -1.087], [-4.557, 4.288, -1.087], [0.0, 3.079, -1.02], [-6.076, 3.079, -1.02], [-3.038, 3.079, -1.02], [0.0, 5.69, -0.913], [-6.076, 5.69, -0.913], [-3.038, 5.69, -0.913], [-1.519, 4.504, 0.913], [-7.596, 4.504, 0.913], [-4.557, 4.504, 0.913], [-1.519, 1.308, 1.02], [-7.596, 1.308, 1.02], [-4.557, 1.308, 1.02], [0.0, 0.099, 1.087], [-6.076, 0.099, 1.087], [-3.038, 0.099, 1.087], [-1.519, 2.918, 1.897], [-7.596, 2.918, 1.897], [-4.557, 2.918, 1.897], [0.0, 2.961, 2.931], [-6.076, 2.961, 2.931], [-3.038, 2.961, 2.931], [0.0, 5.772, 3.02], [-6.076, 5.772, 3.02], [-3.038, 5.772, 3.02], [-7.596, 0.006, 4.054], [-4.557, 0.006, 4.054], [-1.519, 0.006, 4.054], [0.0, 2.826, 4.864], [-6.076, 2.826, 4.864], [-3.038, 2.826, 4.864], [-7.596, 1.616, 4.931], [-4.557, 1.616, 4.931], [-1.519, 1.616, 4.931], [-7.604, 4.23, 5.06], [-4.555, 4.234, 5.059], [-1.513, 4.231, 5.06], [-6.086, 3.049, 6.873], [-3.024, 3.05, 6.876], [-0.003, 3.023, 6.894], [-0.002, 5.654, 6.985], [-6.102, 5.629, 6.983], [-3.013, 5.635, 6.993], [-4.558, 4.45, 7.032], [-7.622, 4.425, 7.064], [-1.498, 4.428, 7.063], [-6.1, 1.45, 7.789], [-3.0, 1.457, 7.803], [-0.0, 1.438, 7.876], [-4.554, 1.478, 8.784], [-7.582, 1.498, 8.897], [-1.522, 1.51, 8.921], [-4.562, 4.339, 8.976], [-7.652, 4.292, 9.032], [-1.473, 4.314, 9.034], [-3.028, 4.391, 9.989], [-6.097, 4.323, 9.991], [-0.006, 4.184, 10.204], [-4.556, 1.508, 10.645], [-9.084, 0.171, 10.857], [-7.538, 1.431, 10.814], [-6.044, 0.154, 10.9], [-1.55, 1.429, 10.848], [-3.056, 0.202, 10.926], [-3.13, 2.787, 10.954], [-6.028, 2.73, 10.959], [-0.035, 2.784, 12.279], [-4.839, 0.101, 12.899], [-8.59, 5.472, 13.007], [-3.811, 3.182, 13.098], [-2.048, 0.94, 13.694], [-6.724, 1.956, 13.702], [-1.685, 4.253, 13.893], [-6.348, 4.378, 14.002], [-8.916, 1.266, 14.828], [-4.34, 1.59, 14.89], [-8.579, 3.752, 15.06], [-3.91, 4.856, 15.184], [-2.1, 2.642, 15.956], [-6.644, 0.237, 15.945], [-1.298, 5.552, 16.297], [-5.882, 3.112, 16.292], [-8.566, 1.952, 17.212], [-3.992, 0.91, 17.279], [-8.177, 4.534, 17.398], [-3.618, 4.11, 17.506], [-1.69, 1.249, 18.302], [-6.251, 1.592, 18.295], [-1.3, 3.796, 18.495], [-5.869, 4.869, 18.474], [-3.995, 2.611, 19.494], [-8.594, 0.226, 19.402], [-3.219, 5.513, 19.806], [-7.761, 3.143, 19.679], [-1.391, 1.942, 20.689], [-5.902, 0.883, 20.677], [-1.013, 4.49, 20.884], [-5.498, 4.18, 20.86], [-3.6, 1.237, 21.842], [-8.162, 1.645, 21.631], [-3.22, 3.768, 22.052], [-7.8, 4.839, 21.865], [-5.876, 2.641, 22.832], [-1.386, 0.19, 22.885], [-5.144, 5.524, 23.227], [-0.582, 3.067, 23.193]]}, "structure_relaxed_in_r2scan": {"lattice_angstrom": [[0.0, 5.808, 0.0], [-9.115, 0.0, 0.0], [2.057, 1.509, 39.06]], "species": ["Pd", "Pd", "Ga", "Ga", "Ga", "Ga", "Pd", "Pd", "Pd", "Pd", "Pd", "Pd", "Ga", "Ga", "O", "O", "O", "O", "Ga", "Ga", "Ga", "Ga", "O", "O", "O", "O", "O", "O", "Ga", "Ga", "Ga", "Ga", "Ga", "Ga", "O", "O", "O", "O", "O", "O", "O", "O", "O", "O", "O", "O", "Ga", "Ga", "Ga", "Ga", "Ga", "Ga", "O", "O", "O", "O", "O", "O", "Ga", "Ga", "Ga", "Ga", "Ga", "Ga", "O", "O", "O", "O", "O", "O", "O", "O", "O", "O", "O", "O", "Ga", "Ga", "Ga", "Ga", "Ga", "Ga", "O", "O", "O", "O", "O", "O", "Ga", "Ga", "Ga", "Ga", "Ga", "Ga", "O", "O", "O", "O", "O", "O", "O", "O", "O", "O", "O", "O", "Ga", "Ga", "Ga", "Ga", "Ga", "Ga", "O", "O", "O", "O", "O", "O", "Ga", "Ga", "Ga", "Ga", "O", "Ga", "O", "Ga", "O", "O", "O", "Pd", "Pd", "Pd", "Pd", "Pd", "Pd", "Ga", "Ga", "Ga", "Ga", "Pd", "Pd", "Pd", "Pd", "Pd", "Pd", "Pd", "Pd", "Ga", "Ga", "Ga", "Ga", "Pd", "Pd", "Pd", "Pd", "Pd", "Pd", "Pd", "Pd", "Ga", "Ga", "Ga", "Ga", "Pd", "Pd", "Pd", "Pd", "Pd", "Pd"], "cartesian_positions_angstrom": [[-0.77, 5.215, -15.147], [-5.211, 0.332, -14.782], [-0.299, 2.671, -14.9], [-4.894, 3.048, -14.605], [-7.555, 5.7, -13.958], [-2.863, 0.021, -13.733], [-2.526, 3.261, -13.715], [-7.053, 2.292, -13.602], [-0.67, 1.126, -13.047], [-9.025, 4.097, -12.858], [-4.598, 4.463, -12.252], [-4.511, 1.597, -12.263], [-2.878, 2.97, -10.972], [-6.196, 2.945, -10.901], [-7.657, 1.636, -10.888], [-1.415, 1.61, -10.877], [-1.406, 4.214, -10.826], [-7.667, 4.228, -10.858], [-9.092, 2.877, -10.579], [-4.566, 0.083, -10.233], [-7.568, 0.037, -9.963], [-1.531, 0.016, -9.93], [-3.116, 0.06, -9.012], [-6.004, 0.067, -9.0], [-3.04, 2.914, -8.967], [-9.099, 0.062, -8.926], [-6.067, 2.92, -8.932], [-9.102, 2.902, -8.722], [-4.543, 2.94, -7.906], [-1.575, 2.936, -7.818], [-7.532, 2.938, -7.79], [-3.066, 5.761, -7.057], [-6.043, 5.758, -7.054], [0.005, 5.737, -7.023], [-1.549, 4.558, -6.971], [-7.56, 4.556, -6.945], [-4.551, 4.52, -6.961], [-4.552, 1.363, -6.881], [-1.55, 1.341, -6.865], [-7.563, 1.337, -6.853], [-3.045, 0.162, -5.036], [-0.002, 0.159, -5.043], [-6.062, 0.162, -5.034], [-3.038, 2.77, -4.931], [0.0, 2.77, -4.931], [-6.076, 2.77, -4.931], [-1.519, 1.561, -4.864], [-7.596, 1.561, -4.864], [-4.557, 1.561, -4.864], [-3.038, 4.38, -4.054], [0.0, 4.38, -4.054], [-6.076, 4.38, -4.054], [-1.519, 4.423, -3.02], [-7.596, 4.423, -3.02], [-4.557, 4.423, -3.02], [-1.519, 1.426, -2.931], [-7.596, 1.426, -2.931], [-4.557, 1.426, -2.931], [0.0, 1.469, -1.897], [-6.076, 1.469, -1.897], [-3.038, 1.469, -1.897], [-1.519, 4.288, -1.087], [-7.596, 4.288, -1.087], [-4.557, 4.288, -1.087], [0.0, 3.079, -1.02], [-6.076, 3.079, -1.02], [-3.038, 3.079, -1.02], [0.0, 5.69, -0.913], [-6.076, 5.69, -0.913], [-3.038, 5.69, -0.913], [-1.519, 4.504, 0.913], [-7.596, 4.504, 0.913], [-4.557, 4.504, 0.913], [-1.519, 1.308, 1.02], [-7.596, 1.308, 1.02], [-4.557, 1.308, 1.02], [0.0, 0.099, 1.087], [-6.076, 0.099, 1.087], [-3.038, 0.099, 1.087], [-1.519, 2.918, 1.897], [-7.596, 2.918, 1.897], [-4.557, 2.918, 1.897], [0.0, 2.961, 2.931], [-6.076, 2.961, 2.931], [-3.038, 2.961, 2.931], [0.0, 5.772, 3.02], [-6.076, 5.772, 3.02], [-3.038, 5.772, 3.02], [-7.596, 0.006, 4.054], [-4.557, 0.006, 4.054], [-1.519, 0.006, 4.054], [0.0, 2.826, 4.864], [-6.076, 2.826, 4.864], [-3.038, 2.826, 4.864], [-7.596, 1.616, 4.931], [-4.557, 1.616, 4.931], [-1.519, 1.616, 4.931], [-7.607, 4.223, 5.035], [-4.559, 4.227, 5.035], [-1.516, 4.224, 5.035], [-6.091, 3.045, 6.853], [-3.032, 3.046, 6.856], [-0.008, 3.021, 6.874], [-0.009, 5.653, 6.963], [-6.106, 5.631, 6.953], [-3.024, 5.636, 6.962], [-4.564, 4.448, 7.03], [-7.626, 4.425, 7.066], [-1.505, 4.426, 7.064], [-6.111, 1.445, 7.792], [-3.011, 1.45, 7.806], [-0.012, 1.432, 7.882], [-4.565, 1.474, 8.772], [-7.591, 1.49, 8.883], [-1.536, 1.508, 8.906], [-4.574, 4.333, 8.954], [-7.658, 4.287, 9.009], [-1.487, 4.305, 9.009], [-3.039, 4.37, 9.976], [-6.107, 4.314, 9.984], [-0.018, 4.193, 10.2], [-4.57, 1.486, 10.646], [-9.108, 0.193, 10.808], [-7.545, 1.412, 10.824], [-6.054, 0.14, 10.878], [-1.567, 1.43, 10.866], [-3.072, 0.186, 10.884], [-3.14, 2.774, 10.929], [-6.041, 2.715, 10.919], [-0.019, 2.811, 12.308], [-4.744, 0.186, 12.914], [-8.585, 5.549, 13.021], [-3.863, 3.156, 13.128], [-2.029, 0.984, 13.706], [-6.698, 2.001, 13.696], [-1.723, 4.271, 13.907], [-6.341, 4.449, 13.976], [-8.879, 1.305, 14.856], [-4.32, 1.593, 14.954], [-8.586, 3.774, 15.039], [-3.922, 4.869, 15.221], [-2.089, 2.681, 15.976], [-6.615, 0.238, 15.949], [-1.287, 5.592, 16.274], [-5.911, 3.119, 16.274], [-8.558, 1.955, 17.224], [-3.997, 0.922, 17.329], [-8.206, 4.546, 17.392], [-3.659, 4.115, 17.53], [-1.668, 1.243, 18.308], [-6.225, 1.643, 18.326], [-1.323, 3.815, 18.481], [-5.898, 4.894, 18.467], [-3.922, 2.621, 19.536], [-8.544, 0.239, 19.411], [-3.231, 5.516, 19.812], [-7.795, 3.162, 19.654], [-1.331, 1.945, 20.683], [-5.843, 0.886, 20.692], [-1.002, 4.502, 20.871], [-5.491, 4.164, 20.836], [-3.531, 1.241, 21.832], [-8.093, 1.659, 21.618], [-3.17, 3.782, 22.065], [-7.767, 4.844, 21.839], [-5.796, 2.66, 22.842], [-1.338, 0.174, 22.897], [-5.098, 5.524, 23.239], [-0.557, 3.04, 23.174]]}}], "notes_on_the_results": {"known_limit": "This design's search didn't favour stoichiometric faces.", "notes": ["the chemical potentials given are in the middle of the range that the two crystals allow; the search could add or remove atoms at those, as if from a reservoir, and the interface energy includes what that gained; had the two crystals been their only source, with pure elements left over, the same cells would give about 1.8 J/m², or less if those elements reacted in turn", "the valence edge is the highest level on the k-mesh, without spin–orbit coupling, so the gap and the hole barrier may be a little over this method's converged values"]}, "run_times": ["structure search with the learned potential PET-MAD, 2 runs (169 to 230 atoms): 784 to 1,276 s each on 16 vCPUs (AMD EPYC).", "r²SCAN relaxation, 2 runs (169 to 230 atoms): 394 to 1,669 s each on 16 vCPUs (Intel Xeon).", "r²SCAN single point (230 atoms): 694 s on 60 vCPUs (AMD EPYC).", "r²SCAN single point (169 atoms): 342 s on 16 vCPUs (Intel Xeon)."]}